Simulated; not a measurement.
{"formula": "VSiO3", "space_group": "C2/c", "property": "altermagnetism and spin splitting", "method": {"name": "r²SCAN+U (U = 1 eV on V)", "program": "dft", "known_error": "Its classing of a given order agreed with a second analysis for all 137 antiferromagnets in our tests, so it is as sure as the calculated order and structure."}, "notes": ["These values belong to the calculated collinear order, which may well not be the real one, and another order would have others.", "In the calculated order, spins are opposed in all of the V1–V2 pairs at 2.97 Å and in all of the V1–V1 pairs at 3.00 Å. An element's sites are numbered as they come in the structure. The real crystal's pattern can be another.", "The remaining notes are on the crystal's structure and ground state.", "In our tests on oxides, the gap in r²SCAN with a U missed measured ones by 0.5 eV on average, and was about as often too wide as too narrow.", "r²SCAN+U can choose the wrong magnetic order, or give one to a crystal that really has none."], "values": {"is_altermagnet": false, "largest_spin_moment_within_a_sphere_μB": 2.25}, "structure": {"cell": {"a": 9.578, "b": 8.985, "c": 4.973, "beta": 100.28}, "sites": [["V", "4e", 0, 0.0936, 0.25], ["V", "4e", 0, 0.7263, 0.25], ["Si", "8f", 0.2007, 0.4103, 0.2916], ["O", "8f", 0.1248, 0.2679, 0.1453], ["O", "8f", 0.1272, 0.0928, 0.6483], ["O", "8f", 0.1475, 0.4434, 0.5891]], "relaxed_in": "r²SCAN+U (U = 1 eV on V)", "starting_structure": "a calculated one from the Materials Project"}, "ground_state": {"method": "r²SCAN+U", "program": "dft", "energy_above_hull_meV_per_atom": 19, "magnetic_order": "antiferromagnetic"}, "notes_on_the_results": {"notes": ["It isn't an altermagnet, since an inversion takes one spin's atoms to the other's, which makes the two spins' bands the same at every k-point. None of the orders that were searched is one."]}}